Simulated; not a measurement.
{"material": "amorphous SiO₂/largely crystalline HfO₂ with an oxide layer of 75% V and 25% Ta", "family": "dipole layers between amorphous silica and largely crystalline hafnia", "design": {"dopant": "Ta", "codopant": "V", "share": 75}, "added_cations_1e14_per_cm2": {"Ta": 1.81, "V": 5.44}, "method": "Learned potentials made this structure. NEP89 quenched the two films, and PET-MAD relaxed them, and then, with every mass set to 25 u, melted the middle of the stack at 5000 K, held it at 3200 K for 4.5 ps, cooled it to 1400 K in 9 ps and then to 100 K, and relaxed it. r²SCAN at 500 eV (PAW, Γ point, dipole correction) then relaxed it for up to 12 steps, towards 0.12 eV/Å. Atoms tagged 0 stayed where the potentials put them, and those tagged 2 moved as one body. The undoped stacks' and crystalline oxides' values were calculated beforehand in the DFT code, with the same PAW files. A threshold shift is the vacuum step of a blank, which is the same stack with a layer of HfO₂, less this stack's.", "check_against_measurements": "This method missed its check: for six elements, differences between mean shifts were 0.32 V off, where 0.25 was allowed and predicting no change gives 0.44. That supports a large change's direction, and not its size. The other quantities are unchecked. No measured shift was compared for V.", "limits": "There is no silicon channel, gate metal or fixed charge, and the layer was put at the interface by hand. The potentials have no explicit long-range electrostatics. PET-MAD's energies favour large dipoles more than r²SCAN's do, so it probably exaggerates differences between layers. The slab's free faces can set its gap. The melt's height is fixed by an assumed volume for each oxide, which the added thickness mostly repeats.", "note": "This is one small glass. Its step scatters from glass to glass by 0.6 to 1.2 V, depending on the layer, so only the mean of many is a prediction. A state's shares are as the DFT code divides it among the atoms, and another division would give other shares.", "zero_of_the_shifts": "The blank only adds HfO₂ to HfO₂, which should shift nothing, yet its vacuum step lies 0.26 ± 0.05 V from that of the stack with no layer, for an unknown cause. So the zero of these shifts is unsure by about that much, and those from the blank were mostly more negative than the measured ones.", "threshold_shift_of_all_cells_V": {"mean": -0.383, "standard_error": 0.068, "cells": 124, "mean_from_the_stack_with_no_layer": -0.123}, "r2SCAN": {"vacuum_step_hafnia_less_silica_eV": 0.246, "slab_gap_eV": 1.125, "highest_filled_state_shares": {"Si": 0.0, "O": 0.95, "Hf": 0.05, "V": 0.0, "Ta": 0.0}, "lowest_empty_state_shares": {"Si": 0.02, "O": 0.31, "Hf": 0.0, "V": 0.67, "Ta": 0.0}, "threshold_shift_V": -0.867, "largest_force_left_eV_per_angstrom": 0.08, "dopants": {"Ta": {"effective_coordination_number": 5.14, "oxygen_bond_angstrom": 1.957, "share_of_its_oxygens_on_Si": 0.36, "share_of_its_oxygens_on_Hf": 0.27}, "V": {"effective_coordination_number": 3.82, "oxygen_bond_angstrom": 1.708, "share_of_its_oxygens_on_Si": 0.25, "share_of_its_oxygens_on_Hf": 0.62}}, "Si_O_Si_bridges": 43, "oxygens_on_one_Si": 10, "O_O_bonds": 0}, "structure_from_the_learned_potentials": {"cell_angstrom": [10.5, 10.5, 30.0], "elements": "Si O O Si Si O O O O Si O O O Si O Si O Si O O O O Si O Si Si Si Si O O Si O O O Si Si Si Si O O O O Si O O O Si O O O O O O O O Si O O O O O O O O O Si O Si O Si O Si O O O Hf O O Hf O Hf Hf Hf O O Hf Hf O Hf O O O Hf O Hf O O O O O Hf Hf O O Hf O Hf O O O O O O Hf Hf O O Hf O O O O O Hf O Hf O O O Hf O Hf O O O Hf Hf O O Hf O O O O O V O V O O O O O Ta O O O O V O V V O O O V O O O O Ta O", "tags": "0111101011101010110111000111001100110100100001010011111111011110001000012122112121212112222112111121222122111121111221221211222222122112121121211111111111111111111111111111", "positions_angstrom": [[6.169, 8.598, 8.472], [0.734, 0.293, 11.529], [9.723, 3.118, 9.734], [9.964, 10.121, 10.789], [7.42, 5.573, 12.151], [3.147, 6.063, 6.713], [2.973, 5.814, 11.109], [7.966, 6.501, 5.969], [5.285, 8.131, 9.756], [8.153, 8.162, 12.021], [9.529, 3.223, 15.15], [3.481, 0.656, 8.132], [2.314, 6.837, 13.474], [1.668, 5.991, 7.403], [6.261, 6.16, 11.166], [1.436, 3.488, 6.104], [2.563, 9.225, 12.11], [2.127, 0.324, 12.375], [7.749, 8.847, 8.663], [9.966, 0.89, 14.02], [5.044, 1.184, 10.142], [0.814, 7.307, 11.29], [9.06, 3.06, 6.449], [9.16, 4.525, 7.094], [2.323, 1.757, 8.32], [9.782, 3.889, 11.146], [5.184, 3.826, 12.937], [1.539, 6.077, 10.416], [2.502, 4.258, 5.09], [5.231, 5.897, 5.313], [8.986, 8.008, 9.247], [8.5, 4.83, 11.248], [0.892, 1.212, 8.842], [1.892, 6.64, 8.882], [5.635, 7.657, 11.247], [9.108, 2.272, 13.916], [6.396, 6.218, 6.456], [3.552, 6.215, 12.569], [6.425, 4.864, 7.394], [9.197, 1.808, 7.483], [6.653, 8.738, 11.891], [5.918, 7.503, 7.312], [6.14, 3.351, 6.817], [2.119, 2.193, 6.768], [5.834, 2.175, 7.886], [2.983, 2.756, 9.471], [3.899, 4.96, 5.74], [4.478, 7.497, 12.344], [10.445, 3.09, 5.509], [4.702, 3.563, 6.068], [0.881, 9.098, 18.979], [3.04, 1.471, 11.773], [0.612, 4.821, 10.835], [9.682, 2.941, 12.483], [6.66, 4.497, 13.086], [3.958, 2.252, 10.705], [4.788, 3.433, 11.407], [9.098, 0.714, 9.984], [7.493, 2.953, 5.934], [3.448, 9.082, 16.218], [8.546, 7.389, 10.651], [10.231, 9.0, 9.607], [7.544, 1.996, 14.221], [9.209, 6.753, 8.3], [0.376, 6.528, 6.482], [5.028, 0.92, 8.551], [9.114, 9.457, 12.012], [9.854, 1.72, 8.965], [5.696, 10.062, 8.051], [9.309, 6.097, 6.852], [1.32, 4.409, 7.463], [10.059, 9.955, 14.737], [7.41, 10.159, 23.092], [9.023, 8.554, 17.152], [2.157, 2.423, 24.857], [5.661, 3.794, 23.382], [9.326, 8.987, 21.265], [7.886, 5.317, 18.984], [3.912, 6.378, 24.485], [2.515, 0.587, 17.811], [2.16, 3.793, 23.384], [4.414, 7.46, 17.166], [9.16, 9.045, 23.385], [7.06, 0.58, 16.634], [5.663, 5.233, 24.908], [7.705, 6.909, 17.582], [3.943, 2.317, 20.788], [7.409, 7.633, 22.901], [0.412, 6.38, 24.485], [0.407, 7.632, 22.9], [9.16, 7.674, 24.858], [1.957, 1.152, 20.68], [2.751, 10.128, 19.568], [5.662, 10.483, 24.908], [2.172, 5.729, 15.93], [0.276, 4.534, 19.702], [9.377, 6.382, 21.148], [1.591, 2.935, 18.65], [2.157, 7.673, 24.86], [0.498, 4.748, 17.002], [2.159, 9.044, 23.386], [7.412, 6.379, 24.484], [3.905, 7.632, 22.901], [10.105, 6.963, 18.804], [0.41, 1.13, 24.482], [0.41, 10.157, 23.094], [2.504, 4.882, 19.386], [4.43, 5.641, 19.978], [2.337, 3.694, 21.197], [5.882, 10.266, 14.614], [0.406, 2.381, 22.898], [3.855, 6.607, 15.515], [0.552, 5.414, 14.567], [0.414, 7.83, 20.672], [7.36, 8.946, 20.726], [9.16, 10.483, 24.908], [3.904, 2.381, 22.899], [5.844, 4.191, 18.502], [0.412, 4.909, 23.095], [2.161, 10.482, 24.909], [3.077, 3.96, 16.481], [5.658, 2.424, 24.854], [2.226, 8.87, 21.224], [3.904, 7.377, 20.77], [2.163, 5.231, 24.91], [3.911, 1.13, 24.483], [9.158, 2.424, 24.854], [3.911, 4.908, 23.095], [5.658, 7.674, 24.856], [9.161, 3.795, 23.382], [5.989, 3.278, 16.618], [7.411, 1.131, 24.481], [3.91, 10.157, 23.095], [8.948, 3.757, 21.235], [5.5, 8.56, 21.343], [5.66, 9.045, 23.384], [0.525, 2.505, 20.594], [7.406, 2.384, 22.898], [5.858, 6.011, 17.527], [7.554, 2.066, 20.678], [9.162, 5.233, 24.908], [9.465, 1.463, 20.286], [7.411, 4.91, 23.092], [3.866, 8.412, 19.017], [5.01, 2.595, 13.908], [7.0, 9.698, 15.671], [6.342, 8.267, 16.483], [9.215, 5.104, 20.13], [2.218, 0.369, 13.97], [4.376, 0.596, 20.053], [0.315, 8.779, 13.76], [8.084, 6.84, 12.998], [7.203, 8.015, 19.104], [2.537, 0.113, 15.891], [0.987, 7.396, 16.467], [8.64, 5.844, 16.095], [8.538, 9.395, 14.798], [6.986, 0.27, 20.37], [9.961, 4.817, 15.711], [2.862, 6.159, 17.847], [1.428, 8.084, 12.702], [0.084, 8.173, 17.655], [4.089, 4.954, 13.358], [0.574, 9.971, 15.999], [1.477, 2.006, 16.057], [2.501, 2.536, 17.225], [1.985, 6.453, 20.564], [7.139, 2.847, 18.969], [5.705, 3.213, 21.225], [4.092, 1.343, 16.026], [5.92, 1.872, 15.445], [4.041, 3.326, 18.943]]}, "structure_after_r2SCAN": {"cell_angstrom": [10.5, 10.5, 30.0], "elements": "Si O O Si Si O O O O Si O O O Si O Si O Si O O O O Si O Si Si Si Si O O Si O O O Si Si Si Si O O O O Si O O O Si O O O O O O O O Si O O O O O O O O O Si O Si O Si O Si O O O Hf O O Hf O Hf Hf Hf O O Hf Hf O Hf O O O Hf O Hf O O O O O Hf Hf O O Hf O Hf O O O O O O Hf Hf O O Hf O O O O O Hf O Hf O O O Hf O Hf O O O Hf Hf O O Hf O O O O O V O V O O O O O Ta O O O O V O V V O O O V O O O O Ta O", "tags": "0111101011101010110111000111001100110100100001010011111111011110001000012122112121212112222112111121222122111121111221221211222222122112121121211111111111111111111111111111", "positions_angstrom": [[6.169, 8.598, 8.472], [0.799, 0.308, 11.537], [9.758, 3.135, 9.708], [10.026, 10.138, 10.794], [7.49, 5.6, 12.133], [3.147, 6.063, 6.713], [3.03, 5.866, 11.111], [7.966, 6.501, 5.969], [5.297, 8.154, 9.763], [8.24, 8.177, 12.012], [9.696, 3.304, 15.104], [3.481, 0.656, 8.132], [2.423, 6.949, 13.466], [1.668, 5.991, 7.403], [6.359, 6.206, 11.125], [1.436, 3.488, 6.104], [2.656, 9.293, 12.07], [2.198, 0.381, 12.397], [7.749, 8.847, 8.663], [10.154, 0.941, 14.056], [5.043, 1.203, 10.136], [0.891, 7.352, 11.296], [9.06, 3.06, 6.449], [9.16, 4.525, 7.094], [2.323, 1.757, 8.32], [9.853, 3.895, 11.131], [5.241, 3.853, 12.932], [1.586, 6.106, 10.433], [2.502, 4.258, 5.09], [5.231, 5.897, 5.313], [9.015, 8.033, 9.231], [8.578, 4.842, 11.254], [0.892, 1.212, 8.842], [1.892, 6.64, 8.882], [5.715, 7.691, 11.24], [9.268, 2.308, 13.918], [6.396, 6.218, 6.456], [3.627, 6.259, 12.568], [6.425, 4.864, 7.394], [9.197, 1.808, 7.483], [6.751, 8.774, 11.848], [5.918, 7.503, 7.312], [6.14, 3.351, 6.817], [2.119, 2.193, 6.768], [5.834, 2.175, 7.886], [3.008, 2.781, 9.435], [3.899, 4.96, 5.74], [4.579, 7.522, 12.351], [10.445, 3.09, 5.509], [4.702, 3.563, 6.068], [1.33, 9.124, 19.016], [3.039, 1.563, 11.757], [0.676, 4.835, 10.829], [9.795, 2.932, 12.45], [6.707, 4.543, 13.055], [3.982, 2.304, 10.691], [4.828, 3.469, 11.395], [9.124, 0.727, 10.013], [7.493, 2.953, 5.934], [3.74, 9.14, 16.231], [8.641, 7.408, 10.646], [10.255, 9.043, 9.569], [7.709, 2.024, 14.218], [9.209, 6.753, 8.3], [0.376, 6.528, 6.482], [5.028, 0.92, 8.551], [9.219, 9.454, 12.033], [9.854, 1.72, 8.965], [5.696, 10.062, 8.051], [9.309, 6.097, 6.852], [1.32, 4.409, 7.463], [10.261, 10.028, 14.822], [7.957, 10.222, 23.118], [9.426, 8.537, 17.249], [2.704, 2.487, 24.883], [6.208, 3.858, 23.408], [9.864, 9.044, 21.288], [8.358, 5.404, 18.998], [4.459, 6.442, 24.511], [2.79, 0.622, 17.818], [2.707, 3.857, 23.41], [4.713, 7.467, 17.181], [9.707, 9.108, 23.411], [7.205, 0.684, 16.681], [6.21, 5.296, 24.934], [8.019, 6.969, 17.605], [4.461, 2.332, 20.815], [7.956, 7.696, 22.926], [0.959, 6.443, 24.511], [0.954, 7.695, 22.926], [9.707, 7.738, 24.884], [2.474, 1.222, 20.706], [3.206, 10.197, 19.569], [6.209, 10.547, 24.933], [2.463, 5.723, 15.996], [0.82, 4.63, 19.788], [9.866, 6.438, 21.208], [2.04, 3.003, 18.689], [2.704, 7.737, 24.886], [0.727, 4.737, 17.023], [2.706, 9.107, 23.412], [7.959, 6.443, 24.51], [4.452, 7.695, 22.927], [10.63, 6.944, 18.913], [0.957, 1.194, 24.508], [0.957, 10.221, 23.12], [3.014, 4.94, 19.5], [4.956, 5.725, 19.993], [2.875, 3.736, 21.246], [6.07, 10.307, 14.639], [0.953, 2.445, 22.924], [4.092, 6.661, 15.513], [0.866, 5.414, 14.608], [0.947, 7.874, 20.74], [7.891, 9.022, 20.769], [9.707, 10.546, 24.934], [4.451, 2.445, 22.925], [6.286, 4.256, 18.625], [0.959, 4.972, 23.121], [2.708, 10.546, 24.935], [3.409, 3.971, 16.449], [6.205, 2.488, 24.879], [2.76, 8.954, 21.241], [4.441, 7.47, 20.805], [2.71, 5.295, 24.936], [4.458, 1.194, 24.509], [9.704, 2.488, 24.88], [4.458, 4.972, 23.12], [6.205, 7.738, 24.882], [9.708, 3.859, 23.408], [6.263, 3.348, 16.646], [7.958, 1.195, 24.507], [4.457, 10.221, 23.121], [9.452, 3.851, 21.23], [6.022, 8.661, 21.361], [6.207, 9.109, 23.41], [1.032, 2.577, 20.647], [7.953, 2.447, 22.924], [6.2, 6.045, 17.552], [8.084, 2.144, 20.659], [9.708, 5.297, 24.934], [9.991, 1.538, 20.295], [7.958, 4.974, 23.118], [4.291, 8.449, 19.017], [5.145, 2.631, 13.918], [7.174, 9.791, 15.732], [6.613, 8.347, 16.57], [9.73, 5.208, 20.131], [2.402, 0.405, 13.978], [4.859, 0.65, 19.956], [0.459, 8.844, 13.802], [8.151, 6.864, 12.989], [7.682, 8.028, 19.186], [2.772, 0.126, 15.914], [1.36, 7.438, 16.507], [8.948, 5.948, 16.071], [8.747, 9.479, 14.942], [7.507, 0.344, 20.39], [10.218, 4.854, 15.717], [3.202, 6.157, 17.884], [1.524, 8.165, 12.693], [0.487, 8.164, 17.754], [4.131, 4.978, 13.346], [0.832, 10.027, 16.031], [1.706, 2.061, 16.105], [2.811, 2.566, 17.203], [2.539, 6.52, 20.669], [7.63, 2.908, 18.939], [6.232, 3.279, 21.19], [4.3, 1.429, 16.062], [6.115, 1.975, 15.475], [4.494, 3.388, 19.009]]}, "run_times": ["melt and quench of 2 cells with the learned potential PET-MAD, 64 runs (172 atoms): 4,335 to 5,712 s each on 4 vCPUs (AMD EPYC).", "r²SCAN relaxation, 128 runs (172 atoms): 114 to 1,247 s each on 16 vCPUs (AMD EPYC, Intel Xeon).", "HSE06 single point, 4 runs (172 atoms): 740 to 2,369 s each on 16 vCPUs (AMD EPYC, Intel Xeon)."]}